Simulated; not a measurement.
{"formula": "ScZn2Al2", "space_group": "I4/mmm", "property": "electric field gradients and quadrupole couplings", "method": {"name": "r²SCAN", "program": "dft", "known_error": "In our tests on 74 crystals, 83 quadrupole couplings of various elements lay typically 10% from the measured ones, and within 25% four times in five, though small ones can be far off."}, "notes": ["The gradients are for atoms at rest. Vzz is the tensor's principal value of largest size. A coupling is the size of eQVzz/h, for the isotope's tabulated quadrupole moment Q (Stone, IAEA, INDC(NDS)-0833, 2021)."], "caution": "Some of these results are doubtful; see the notes after them.", "values": {"sites": {"Sc": {"Vzz_1e21_V_per_m2": 2.04, "asymmetry": 0.0, "isotope": "45Sc", "quadrupole_coupling_size_MHz": 10.8, "highest_NQR_line_MHz": 2.32}, "Zn": {"Vzz_1e21_V_per_m2": -2.38, "asymmetry": 0.0, "isotope": "67Zn", "quadrupole_coupling_size_MHz": 7.01, "highest_NQR_line_MHz": 2.1}, "Al": {"Vzz_1e21_V_per_m2": -0.69, "asymmetry": 0.0, "Vzz_axis": "along c", "isotope": "27Al", "quadrupole_coupling_size_MHz": 2.45, "highest_NQR_line_MHz": 0.736}}}, "structure": {"cell": {"a": 3.936, "c": 10.995}, "sites": [["Sc", "2a", 0, 0, 0], ["Zn", "4e", 0, 0, 0.3948], ["Al", "4d", 0, 0.5, 0.25]], "relaxed_in": "r²SCAN", "starting_structure": "a calculated one from the Open Quantum Materials Database"}, "ground_state": {"method": "r²SCAN", "program": "dft", "energy_above_hull_meV_per_atom": 57, "magnetic_order": "none"}, "notes_on_the_results": {"notes": ["By Löwdin's projections, Al's p orbital along the axis of Vzz holds 1.13 electrons, and the two across it 0.85 each on average. These counts move charge from anions to cations, so they compare only between sites with like neighbours, and to about 0.03 electron. In our tests such counts followed large changes of a gradient, but not always those of about 10%.", "At Sc and Zn, a coarser mesh of k-points may change the gradient by up to a quarter, or by 0.04 × 10²¹ V/m² where it is small."]}, "run_times": {"this_property": ["r²SCAN single point with electric field gradients, 2 runs (5 atoms): 13 s (2,048 k-points) and 22 s (4,500 k-points) on 4 vCPUs (AMD EPYC).", "r²SCAN single point (5 atoms, 972 k-points): 10 s on 4 vCPUs (Intel Xeon).", "Together these used 3.0 vCPU-minutes."]}}